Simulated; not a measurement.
{"property": "formation energy and charge levels of a defect in a 2D semiconductor or insulator", "host": "monolayer PtSe₂ (1T)", "formula": "PtSe2", "defect": "an adatom of Bi", "symbol": "Bi_ad", "series": ["Adatoms on monolayer PtSe₂, with what is put in changing", "Monolayers with Bi as an adatom, with the host changing"], "method": "Plane-wave PAW DFT in our DFT code, on a free-standing monolayer that repeats only in its plane, with no symmetry and no vibrations. r²SCAN+rVV10 made 110 rough relaxations in a cell of 36 sites at one k-point, from different sites, remade bonds, random moves and net spins, and from the lowest neutral shapes among 120 relaxations in the learned potential PET-MAD and in another. r²SCAN+rVV10 relaxed the lowest few at each charge in the main cell of 75 sites at Γ, and HSE06, which has no dispersion here, relaxed the lowest few of those, and each charge's shape at the next. r²SCAN+rVV10 also tried HSE06's lowest. rev-vdW-DF2 relaxed only r²SCAN+rVV10's lowest, or failing that HSE06's. Each of these three functionals has its own lattice, which is held. Forces were brought under 0.025 eV/Å. The charges from −2 to +2 were tried. The screened hybrid is a single point on HSE06's structure. It is r²SCAN with a share of exact exchange that follows the sheet's calculated screening, from 6% at short range to 100% at long range. Spin–orbit coupling is only in the values that name it, which are single points with any moment along the normal. Each listed charge's lowest state in the main cell was tested by our DFT code's search for lower electronic states. A charged cell is corrected to a lone defect by our own form of the dielectric-slab correction (after Komsa and others, Phys. Rev. X 4, 031044), with r²SCAN+rVV10's static polarisabilities and the far atoms' potentials.", "lab_check_and_known_error": "This kind missed its lab check for levels, sites and ionisation energies, and passed it for the type of doping. The levels were measured by tunnelling in Mo and W dichalcogenides on substrates, while these sheets are free, and are themselves uncertain by 0.1 to 0.35 eV. With spin–orbit shifts added, HSE06's one-electron levels missed 21 measured depths by 0.30 eV on average (14% of the gap, against a mark of 10%), mostly by being shallower, and ordered 87% of clearly different pairs rightly. Its charge transition levels missed 12 by 0.29 eV (15%), the screened hybrid's by 0.27 (14%), and both ordered only 55% rightly. HSE06 had the measured type of doping in 24 of 26 cases, and the site, shape or spin in 10 of 14, some of them measured on thicker crystals, and two hosts' ionisation energies missed by 3% on average. Before doubtful measurements were set aside those were 25 of 29, 10 of 15 and, for three hosts, 6%. No formation energy was checked against a measurement. In r²SCAN+rVV10, and mostly in Mo and W dichalcogenides, a cell about twice as large moved formation energies and levels by 0.02 eV on average (under 1% of the mean energy or gap), though a shallow carrier's can move by 0.2. In that functional VASP repeated 49 formation energies to 0.02 eV on average (0.7% of their mean size), and 99 levels to under 0.01 eV (0.3% of the gap). In 59 cases from across this kind, a search with three times the starts found an HSE06 state that was over 0.1 eV lower (4% of a typical gap) at 10 of 195 charges, by up to 0.85 eV, though at none in a Mo or W dichalcogenide.", "definitions": "A defect counts as named while its guests stay near their sites and no other atom leaves its own by most of a bond. Other defects of the same atoms, such as swaps, weren't searched in full. Charge transition levels are thermodynamic, between the lowest shapes and spins found at each charge, and include the weakly screened energy of charging a sheet in vacuum. Of the band gaps, only the screened hybrid's and G₀W₀'s have that energy too, so a level just beyond another method's edge (a negative depth) can be inside a free sheet's gap. The screened hybrid's depths can be a few tenths of an eV too large, as its gap is mostly wider than G₀W₀'s and lacks spin–orbit coupling. A substrate or a dielectric would narrow the gap, and make donors and acceptors shallower. A carrier spreads over the cell if its mean weight on the outer half of the atoms is over 60% of that on all. A charge that is only such a carrier isn't counted, and a method that doesn't hold a charge has no value for its levels. A defect that is positive at mid-gap acts as a donor, and one that is negative as an acceptor, while a neutral one may still be a deep trap. There two charges are given where a level lies within 0.1 eV, and a neutral defect's spread carrier counts as given up. The screening length is 2π times the in-plane polarisability. One-electron levels are Kohn–Sham eigenvalues above that method's valence band, aligned by the far atoms with no charge correction. They're among the ten bands on either side of the last filled one, less those that spread over the cell. Without spin or spin–orbit coupling each holds two electrons. HSE06's solid reservoirs have r²SCAN+rVV10's cells, which are scaled to its own minimum unless they hold layers, chains or molecules. In a limit that is rich in one of the host's elements, the monolayer sets the other's, and no further compound is considered. A method in which the monolayer is unstable against its elements has no such limits. Heights count from the bent sheet, and nearest atoms are in Å from the defect's middle, with z along the normal. Moments are Hirshfeld's. A small v is a vacancy.", "notes": ["HSE06 suits metals poorly, so its formation energies that rest on metallic Pt are less sure, though the levels don't rest on that. In HSE06, r²SCAN+rVV10 and rev-vdW-DF2 that metal has a cohesion of about 4.9, 6.1 and 5.9 eV an atom.", "In HSE06 the level to the charge +2 lies well inside the valence band, and isn't listed.", "At the charge -2, r²SCAN+rVV10 didn't hold a further electron at the defect."], "host_values": {"lattice_constants_Å": {"HSE06": [3.692], "r²SCAN+rVV10": [3.684], "rev-vdW-DF2": [3.719]}, "bonds_in_HSE06_Å": {"Pt–Se": [2.5]}, "band_gap_eV": {"HSE06": 1.98, "screened hybrid": 2.47, "r²SCAN+rVV10": 1.57, "rev-vdW-DF2": 1.3, "r²SCAN+rVV10 with spin–orbit coupling": 1.4, "G₀W₀ from r²SCAN, on HSE06's structure": 2.35}, "valence_band_from_the_vacuum_eV": {"HSE06": -6.13, "screened hybrid": -6.44, "r²SCAN+rVV10": -5.95, "rev-vdW-DF2": -5.86, "r²SCAN+rVV10 with spin–orbit coupling": -5.75}, "static_screening_length_in_r²SCAN+rVV10_Å": 45.9, "formation_energy_eV_per_formula_unit": {"HSE06": -1.55, "r²SCAN+rVV10": -1.06, "rev-vdW-DF2": -0.88}}, "formation_energy_when_neutral_eV": {"caution": "Some of these results are doubtful; see the notes after them.", "from solid Bi (R-3m)": {"HSE06": 1.6, "r²SCAN+rVV10": 1.58, "rev-vdW-DF2": 1.43}, "notes_on_the_results": {"caution": ["The defect overlaps its images, so this value depends on the cell's size. In r²SCAN+rVV10 it moves by +0.13 eV from Γ to the zone's boundary."]}}, "energy_released_as_the_free_neutral_atom_joins_the_sheet_eV": {"HSE06": 0.69, "r²SCAN+rVV10": 0.97, "rev-vdW-DF2": 1.35}, "charge_with_the_Fermi_level_at_mid_gap": {"HSE06": "0", "screened hybrid": "0", "r²SCAN+rVV10": "0", "rev-vdW-DF2": "0"}, "charges_stable_within_the_gap": {"HSE06": [1, 0, -1], "screened hybrid": [1, 0, -1]}, "charge_transition_levels": [{"transition": "(+1/0)", "from_the_vacuum_eV": {"HSE06": -5.64, "screened hybrid": -5.68, "r²SCAN+rVV10": -5.65, "rev-vdW-DF2": -5.61, "r²SCAN+rVV10 with spin–orbit coupling": -5.67}, "above_the_valence_band_eV": {"HSE06": 0.5, "screened hybrid": 0.76, "r²SCAN+rVV10": 0.3, "rev-vdW-DF2": 0.26, "r²SCAN+rVV10 with spin–orbit coupling": 0.08}, "below_the_conduction_band_eV": {"HSE06": 1.48, "screened hybrid": 1.71, "r²SCAN+rVV10": 1.27, "rev-vdW-DF2": 1.05, "r²SCAN+rVV10 with spin–orbit coupling": 1.31}}, {"transition": "(0/-1)", "from_the_vacuum_eV": {"HSE06": -4.94, "screened hybrid": -4.94, "r²SCAN+rVV10": -4.91, "rev-vdW-DF2": -4.98, "r²SCAN+rVV10 with spin–orbit coupling": -4.81}, "above_the_valence_band_eV": {"HSE06": 1.2, "screened hybrid": 1.5, "r²SCAN+rVV10": 1.04, "rev-vdW-DF2": 0.88, "r²SCAN+rVV10 with spin–orbit coupling": 0.94}, "below_the_conduction_band_eV": {"HSE06": 0.78, "screened hybrid": 0.97, "r²SCAN+rVV10": 0.53, "rev-vdW-DF2": 0.42, "r²SCAN+rVV10 with spin–orbit coupling": 0.46}}], "agreement_of_the_methods": "HSE06, r²SCAN+rVV10 and rev-vdW-DF2 agree on the sign of the formation energy from the elements, and span 0.17 eV, or 11% of the largest. HSE06, screened hybrid, r²SCAN+rVV10 and rev-vdW-DF2 agree on its charge at mid-gap. From the vacuum, the 4 functionals' (+1/0) levels span 0.07 eV, or 4% of HSE06's gap. From the vacuum, the 4 functionals' (0/-1) levels span 0.07 eV, or 4% of HSE06's gap.", "states": [{"charge": 1, "method": "HSE06", "net_spin_μB": 0, "structure": "One Se lies 0.51 Å outwards and 0.88 Å sideways from a site of Se, with 2 Pt at 2.51 Å and 1 Bi at 2.69 Å. From it, that site's other neighbours are 1 Pt at 3.74 Å. One Bi lies 1.28 Å beyond the sheet's outer plane of atoms, in a hollow, with 1 Pt at 2.66 Å and 3 Se at 2.69 and 2.86 (×2) Å. The sheet bends by 0.2 Å across the cell.", "Bader_charges_e": ["Se -0.28", "Bi +0.96"], "one_electron_levels_in_the_gap_eV": {"HSE06": ["0.24: filled, 71% on Se, 22% on Pt, 7% on Bi", "1.16: empty, 47% on Se, 29% on Bi, 23% on Pt", "1.93: empty, 59% on Se, 35% on Pt, 6% on Bi"], "r²SCAN+rVV10 with spin–orbit coupling": ["0.07 (×2): filled", "0.63 (×2): empty", "1.30 (×2): empty"]}, "charge_correction_eV": 0.85, "nearest_atoms": ["Se 0.00 1.29 2.00", "Bi 0.00 -1.29 2.75", "Pt -1.84 1.57 0.31", "Pt 1.83 1.57 0.31", "Pt 0.00 -1.97 0.18", "Se 1.97 -2.94 1.50", "Se -1.97 -2.94 1.50", "Se 1.72 -0.61 -0.94", "Se -1.72 -0.61 -0.94", "Se 1.90 3.78 1.46", "Se -1.90 3.78 1.46", "Se 0.00 2.56 -1.05", "Se -3.73 0.43 1.50", "Se 3.73 0.43 1.50"], "next_states_found": [{"higher_by_eV": {"HSE06": 0.08}, "net_spin_μB": 2, "structure": "One Bi lies 2.66 Å beyond the sheet's outer plane of atoms, in line with a site of Se along the normal, with 1 Se at 2.70 Å."}, {"higher_by_eV": {"HSE06": 0.2}, "net_spin_μB": 0, "structure": "One Bi lies 2.06 Å beyond the sheet's outer plane of atoms, bridging two atoms, with 2 Se at 2.72 Å."}]}, {"charge": 0, "method": "HSE06", "net_spin_μB": 1, "structure": "One Se lies 0.48 Å outwards and 0.97 Å sideways from a site of Se, with 2 Pt at 2.50 Å and 1 Bi at 2.63 Å. From it, that site's other neighbours are 1 Pt at 3.70 Å. One Bi lies 1.40 Å beyond the sheet's outer plane of atoms, bridging two atoms, with 3 Se at 2.63 and 3.07 (×2) Å and 1 Pt at 2.70 Å. The sheet bends by 0.2 Å across the cell.", "largest_moments_μB": ["Bi 0.59", "Se 0.05", "Se 0.05"], "Bader_charges_e": ["Se -0.27", "Bi +0.68"], "one_electron_levels_in_the_gap_eV": {"HSE06": ["0.32: up, filled, 68% on Se, 23% on Pt, 10% on Bi", "0.54: up, filled, 44% on Se, 39% on Bi, 16% on Pt", "0.34: down, filled, 68% on Se, 23% on Pt, 9% on Bi", "1.52: down, empty, 43% on Se, 35% on Bi, 23% on Pt"], "r²SCAN+rVV10 with spin–orbit coupling": ["0.12: filled", "0.17: filled", "0.43: filled", "0.90: empty"]}, "nearest_atoms": ["Se 0.00 1.23 1.99", "Bi 0.00 -1.23 2.91", "Pt 1.84 1.44 0.32", "Pt -1.84 1.44 0.32", "Pt 0.00 -2.08 0.34", "Se 1.72 -0.76 -0.86", "Se -1.71 -0.76 -0.86", "Se -1.94 -3.14 1.49", "Se 1.94 -3.14 1.49", "Se -1.90 3.66 1.45", "Se 1.90 3.66 1.45", "Se 0.00 2.42 -1.06", "Se 3.72 0.29 1.53", "Se -3.72 0.29 1.53", "Pt 0.00 4.61 0.11"], "next_states_found": [{"higher_by_eV": {"HSE06": 0.2}, "net_spin_μB": 1, "structure": "One Se lies 1.29 Å beyond the sheet's outer plane of atoms, bridging two atoms, with 1 Pt at 2.50 Å and 1 Bi at 2.54 Å. One Bi lies 0.86 Å outwards and 1.09 Å sideways from a site of Se, with 3 Se at 2.54 and 3.13 (×2) Å and 2 Pt at 2.78 Å. From it, that site's other neighbours are 1 Pt at 3.89 Å. The sheet bends by 0.3 Å across the cell."}, {"higher_by_eV": {"HSE06": 0.38}, "net_spin_μB": 3, "structure": "One Bi lies 2.31 Å beyond the sheet's outer plane of atoms, in line with a site of Se on the sheet's far side along the normal, with 3 Se at 3.10 Å."}]}, {"charge": -1, "method": "HSE06", "net_spin_μB": 0, "structure": "One Se lies 1.29 Å beyond the sheet's outer plane of atoms, bridging two atoms, with 1 Pt at 2.49 Å and 1 Bi at 2.56 Å. One Bi lies 0.76 Å outwards and 1.05 Å sideways from a site of Se, with 3 Se at 2.56 and 3.16 (×2) Å and 2 Pt at 2.73 Å. From it, that site's other neighbours are 1 Pt at 3.83 Å. The sheet bends by 0.3 Å across the cell.", "Bader_charges_e": ["Se -0.45", "Bi +0.80"], "one_electron_levels_in_the_gap_eV": {"HSE06": ["0.11: filled, 85% on Se, 14% on Pt", "0.33: filled, 65% on Se, 22% on Pt, 13% on Bi", "0.48: filled, 68% on Se, 23% on Pt, 9% on Bi"], "r²SCAN+rVV10 with spin–orbit coupling": ["0.15 (×2): filled", "0.39 (×2): filled"]}, "charge_correction_eV": 0.74, "nearest_atoms": ["Se 0.00 -1.31 2.88", "Bi 0.00 1.18 2.30", "Pt 1.89 1.29 0.35", "Pt -1.89 1.29 0.34", "Pt 0.00 -2.23 0.56", "Se 1.70 -0.92 -0.73", "Se -1.69 -0.92 -0.73", "Se 0.00 2.21 -0.97", "Se -1.97 -3.32 1.58", "Se 1.97 -3.31 1.58", "Se -1.93 3.53 1.44", "Se 1.93 3.53 1.44", "Se -3.76 0.17 1.55", "Se 3.77 0.17 1.55"], "next_states_found": [{"higher_by_eV": {"HSE06": 0.53}, "net_spin_μB": 0, "structure": "One Se lies 0.47 Å outwards and 0.92 Å sideways from a site of Se, with 2 Pt at 2.50 Å and 1 Bi at 2.59 Å. From it, that site's other neighbours are 1 Pt at 3.65 Å. One Bi lies 1.43 Å beyond the sheet's outer plane of atoms, bridging two atoms, with 3 Se at 2.59 and 3.08 (×2) Å and 1 Pt at 2.73 Å. The sheet bends by 0.2 Å across the cell."}]}], "lowest_neutral_shapes_of_the_search": [{"method": "r²SCAN+rVV10, roughly, in the small cell", "above_the_lowest_eV": 0.0, "net_spin_μB": 1, "structure": "One Se lies 0.45 Å outwards and 0.96 Å sideways from a site of Se, with 2 Pt at 2.51 Å and 1 Bi at 2.63 Å. From it, that site's other neighbours are 1 Pt at 3.67 Å. One Bi lies 1.42 Å beyond the sheet's outer plane of atoms, bridging two atoms, with 3 Se at 2.63, 3.05 and 3.07 Å and 1 Pt at 2.70 Å."}, {"method": "r²SCAN+rVV10, roughly, in the small cell", "above_the_lowest_eV": 0.08, "net_spin_μB": 3, "structure": "One Bi lies 2.29 Å beyond the sheet's outer plane of atoms, in line with a site of Se on the sheet's far side along the normal, with 3 Se at 3.03 and 3.09 (×2) Å."}, {"method": "r²SCAN+rVV10, roughly, in the small cell", "above_the_lowest_eV": 0.1, "net_spin_μB": 1, "structure": "One Se lies 1.32 Å beyond the sheet's outer plane of atoms, bridging two atoms, with 1 Pt at 2.52 Å and 1 Bi at 2.54 Å. One Bi lies 0.81 Å outwards and 1.08 Å sideways from a site of Se, with 3 Se at 2.54 and 3.12 (×2) Å and 2 Pt at 2.77 Å. From it, that site's other neighbours are 1 Pt at 3.87 Å. The sheet bends by 0.2 Å across the cell."}, {"method": "r²SCAN+rVV10, roughly, in the small cell", "above_the_lowest_eV": 0.24, "net_spin_μB": 1, "structure": "One Bi lies 2.34 Å beyond the sheet's outer plane of atoms, leaning from its nearest atom, with 1 Se at 2.71 Å."}], "run_times": ["r²SCAN+rVV10 single point in our DFT code (36 atoms): 16 s on 4 vCPUs (AMD EPYC).", "r²SCAN+rVV10 rough relaxations of the search, up to eight in turn, in our DFT code, 19 runs (37 atoms): 73 to 9,605 s each on 4 vCPUs (AMD EPYC, Intel Xeon).", "relaxations with a learned potential, and not DFT (37 atoms): 7 s on one shared H100.", "relaxations with the learned potential PET-MAD, and not DFT (37 atoms): 82 s on 16 vCPUs (AMD EPYC).", "r²SCAN+rVV10 single point in our DFT code, 6 runs (75 to 76 atoms): 33 to 121 s each on 16 vCPUs (AMD EPYC).", "r²SCAN+rVV10 relaxation in our DFT code, 12 runs (76 atoms): 93 to 324 s each on 16 vCPUs (AMD EPYC, Intel Xeon).", "HSE06 single point in our DFT code (75 atoms): 15 s on one H200.", "HSE06 relaxation in our DFT code, 15 runs (76 atoms): 11 to 22 s each on one H200.", "HSE06 search for a lower electronic state in our DFT code, 4 runs (76 atoms): 23 to 35 s each on one H200.", "HSE06 search for a lower electronic state in our DFT code, 2 runs (76 atoms): 26 to 28 s each on one H100.", "r²SCAN+rVV10 search for a lower electronic state in our DFT code, 5 runs (76 atoms): 269 to 522 s each on 16 vCPUs (AMD EPYC, Intel Xeon).", "screened hybrid single point in our DFT code (75 atoms): 23 s on one H200.", "screened hybrid single point with a search for a lower electronic state in our DFT code, 4 runs (76 atoms): 37 to 86 s each on one H200.", "rev-vdW-DF2 single point in our DFT code (75 atoms): 21 s on 16 vCPUs (AMD EPYC).", "rev-vdW-DF2 relaxation with a search for a lower electronic state in our DFT code, 4 runs (76 atoms): 58 to 178 s each on 16 vCPUs (AMD EPYC).", "r²SCAN+rVV10 spin–orbit single point in our DFT code (75 atoms): 12 s on one H100.", "r²SCAN+rVV10 spin–orbit single point with a search for a lower electronic state in our DFT code, 4 runs (76 atoms): 21 to 40 s each on one H200."]}